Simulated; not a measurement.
{"material": "K₀.₅Ag₀.₅SbO₃/NaTaO₃ on SrTiO₃(001)", "family": "junctions of perovskite oxides", "design": {"substrate": "SrTiO3", "face": "001", "first": "K0.5Ag0.5SbO3", "second": "NaTaO3"}, "junction": "K₀.₅Ag₀.₅SbO₃/NaTaO₃ on SrTiO₃(001)", "structure": "perovskite", "substrate": "SrTiO₃", "face": "(001)", "method": {"program": "dft", "version": "0.2.0 for most permittivities and relaxations of superlattices", "settings": "PAW at 520 eV. Each layer is relaxed in r²SCAN as a strained bulk crystal. Its band edges are those of a dielectric-dependent hybrid, which is PBE0 with its share of exact exchange set once to the inverse of the layer's electronic permittivity in r²SCAN. r²SCAN adds the shifts from a finer k-mesh and from spin–orbit coupling. The potentials at the atoms of an r²SCAN superlattice line up the two layers, whose middles are held while the interfaces relax, and the barriers are the mean of its two interfaces'."}, "check_against_measurements": {"summary": "The barrier for holes was compared with five measured junctions (Schafranek et al., 2011; Treske et al., 2015; Baniecki et al., 2017; Kim et al., 2019; Hoffmann et al., 2026), which are too few for a verdict. Two of the five are photoemission values that their authors think 0.3 and 0.4 eV too small, and two more junctions were left out since laboratories disagree. Its mean error was 0.58 eV in a value, more than the measured values' mean size of 0.34 eV, and 0.43 eV in a change between two junctions, which beats predicting no change (0.73 eV) only through one of the five. Two barriers calculated as 1.1 eV were measured as 0.16 and 0.30 eV, and one calculated as −0.54 eV as 0.15 eV. HSE06, which hadn't been chosen beforehand, did better on the same five, with 0.37 eV in a value and 0.16 eV in a change. The barrier for electrons did worse than predicting no change, with a mean error of 1.2 eV on six junctions, whose values were derived from valence offsets and gaps, or from tunnelling fits that their authors call underestimates (Kim et al., 2017 and 2019; Cho et al., 2021). Alloys and the gaps are unchecked.", "properties": {"barrier for holes": {"bar": "missed, with too few cases, an error in a change of 0.43 eV, against a bar of 0.35 and 0.73 for predicting no change, and an error in a value of 0.58 eV, against a bar of 0.17", "least_change_taken_as_resolved": "0.75 eV"}}, "failed": {"barrier for electrons": "an error in a change of 0.83 eV, against a bar of 0.13 and 0.27 for predicting no change"}}, "warnings": "An alloy is one small ordered cell, the interfaces are undoped, and the atoms don't vibrate. Whether a layer could be grown, or would relax its strain, separate or take another structure, is untested. Each bulk layer keeps a centre of inversion, so a ferroelectric is calculated unpolarised. The superlattice's free planes can polarise. In five junctions with a titanate, barring their moves in the plane changed the r²SCAN line-up by up to 0.05 eV. Relaxed in the DFT code's r²SCAN, eleven alloys' lattice constants lay from 0.1% below to 0.8% above the interpolated ones, so an alloy's strains can be out by that much. Two B cations in equal amounts are in rock-salt order, whose gap may be far from a random alloy's. The layers share an AO plane at one interface and a BO₂ plane at the other, and the barriers are the mean of the two. Those planes leave no charge even where the cations' valences differ, so any electron gas is left out.", "definitions": "The barrier for electrons is the second layer's conduction edge less the first's, and that for holes is the first's valence edge less the second's. Of the four methods, the last is the result, and the only one that the check against measurements speaks of. The substrate only sets the lattice in the plane. Strain is positive under tension, against a lattice that in an alloy is interpolated linearly between calculated ones.", "barriers_from_the_first_layer_into_the_second_eV": {"r²SCAN": {"electrons": 2.118, "holes": 0.814}, "HSE06": {"electrons": 2.536, "holes": 0.587}, "dielectric-dependent hybrid": {"electrons": 2.556, "holes": 0.79}, "that hybrid with spin–orbit coupling": {"electrons": 2.44, "holes": 0.847}}, "calculated_alignment": "straddling (type I)", "layers": [{"material": "K₀.₅Ag₀.₅SbO₃", "is_an_ordered_model_of_an_alloy": true, "strains_along_the_cell_vectors_in_the_plane_percent": [-0.72, -0.72], "principal_strains_in_the_plane_percent": [-0.72, -0.72], "strain_along_the_growth_percent": 0.68, "mean_bonds_A": {"Sb–O": 1.99}, "mean_B_O_B_angles_degrees": {"in the plane": 161.0, "across the plane": 161.2}, "electronic_permittivity_r2scan": 5.4, "share_of_exact_exchange": 0.185, "orbitals_of_the_edges_r2scan": {"valence": {"O 2p": 0.385, "Ag 4d": 0.606}, "conduction": {"O 2s": 0.141, "O 2p": 0.477, "Sb 5s": 0.244, "K 4s": 0.026, "Ag 5s": 0.036, "Ag 4d": 0.074}}, "gap_eV": {"r²SCAN": 0.233, "HSE06": 1.025, "dielectric-dependent hybrid": 1.206, "that hybrid with spin–orbit coupling": 1.165}, "structure_before_relaxing_A": {"symbols": ["O", "O", "O", "O", "O", "O", "O", "O", "O", "O", "O", "O", "Sb", "Sb", "Sb", "Sb", "K", "Ag", "K", "Ag"], "cell": [[5.524, 0.0, 0.0], [0.0, 5.524, 0.0], [0.0, 0.0, 7.902135]], "positions": [[1.2429, 1.5191, -0.197571], [4.0049, 1.2429, 0.197571], [1.5191, 4.2811, -0.197571], [4.2811, 4.0049, 0.197571], [0.276176, 0.0, 1.975534], [2.485824, 2.762, 1.975534], [1.2429, 1.5191, 4.148638], [4.0049, 1.2429, 3.753497], [1.5191, 4.2811, 4.148638], [4.2811, 4.0049, 3.753497], [-0.276176, 0.0, 5.926601], [3.038176, 2.762, 5.926601], [0.0, 0.0, 0.0], [2.762, 2.762, 0.0], [0.0, 0.0, 3.951067], [2.762, 2.762, 3.951067], [2.762, 0.0, 1.975534], [0.0, 2.762, 1.975534], [2.762, 0.0, 5.926601], [0.0, 2.762, 5.926601]]}, "structure_after_relaxing_A": {"symbols": ["O", "O", "O", "O", "O", "O", "O", "O", "O", "O", "O", "O", "Sb", "Sb", "Sb", "Sb", "K", "Ag", "K", "Ag"], "cell": [[5.524, 0.0, 0.0], [0.0, 5.524, 0.0], [0.0, 0.0, 7.92174]], "positions": [[1.207952, 1.553933, 7.597639], [3.967414, 1.205408, 0.000105], [1.556586, 4.318592, 7.921635], [4.316048, 3.970067, 0.324101], [0.155321, 0.288521, 1.980435], [2.473607, 2.607312, 1.980435], [1.207952, 1.553933, 4.284971], [3.967414, 1.205408, 3.960765], [1.556586, 4.318592, 3.960975], [4.316048, 3.970067, 3.636769], [5.368679, -0.288521, 5.941305], [3.050393, 2.916688, 5.941305], [0.0, 0.0, -0.0], [2.762, 2.762, -0.0], [0.0, 0.0, 3.96087], [2.762, 2.762, 3.96087], [2.800369, -0.038326, 1.980435], [0.030303, 2.732114, 1.980435], [2.723631, 0.038326, 5.941305], [-0.030303, 2.791886, 5.941305]]}}, {"material": "NaTaO₃", "is_an_ordered_model_of_an_alloy": false, "strains_along_the_cell_vectors_in_the_plane_percent": [0.62, 0.62], "principal_strains_in_the_plane_percent": [0.62, 0.62], "strain_along_the_growth_percent": -0.06, "mean_bonds_A": {"Ta–O": 1.984}, "mean_B_O_B_angles_degrees": {"in the plane": 158.7, "across the plane": 157.6}, "electronic_permittivity_r2scan": 4.75, "share_of_exact_exchange": 0.211, "orbitals_of_the_edges_r2scan": {"valence": {"O 2p": 0.993}, "conduction": {"O 2p": 0.014, "Ta 5d": 0.986}}, "gap_eV": {"r²SCAN": 3.165, "HSE06": 4.148, "dielectric-dependent hybrid": 4.553, "that hybrid with spin–orbit coupling": 4.452}, "structure_before_relaxing_A": {"symbols": ["O", "O", "O", "O", "O", "O", "O", "O", "O", "O", "O", "O", "Ta", "Ta", "Ta", "Ta", "Na", "Na", "Na", "Na"], "cell": [[5.524, 0.0, 0.0], [0.0, 5.524, 0.0], [0.0, 0.0, 7.736289]], "positions": [[1.2429, 1.5191, -0.193383], [4.0049, 1.2429, 0.193383], [1.5191, 4.2811, -0.193383], [4.2811, 4.0049, 0.193383], [0.276234, 0.0, 1.934072], [2.485766, 2.762, 1.934072], [1.2429, 1.5191, 4.061527], [4.0049, 1.2429, 3.674761], [1.5191, 4.2811, 4.061527], [4.2811, 4.0049, 3.674761], [-0.276234, 0.0, 5.802216], [3.038234, 2.762, 5.802216], [0.0, 0.0, 0.0], [2.762, 2.762, 0.0], [0.0, 0.0, 3.868144], [2.762, 2.762, 3.868144], [2.762, 0.0, 1.934072], [0.0, 2.762, 1.934072], [2.762, 0.0, 5.802216], [0.0, 2.762, 5.802216]]}, "structure_after_relaxing_A": {"symbols": ["O", "O", "O", "O", "O", "O", "O", "O", "O", "O", "O", "O", "Ta", "Ta", "Ta", "Ta", "Na", "Na", "Na", "Na"], "cell": [[5.524, 0.0, 0.0], [0.0, 5.524, 0.0], [0.0, 0.0, 7.760217]], "positions": [[1.204579, 1.555827, 7.489258], [3.966579, 1.206173, 0.270959], [1.557421, 4.317827, 7.489258], [4.319421, 3.968173, 0.270959], [0.378922, 0.065236, 1.940054], [2.383078, 2.827236, 1.940054], [1.204579, 1.555827, 4.151068], [3.966579, 1.206173, 3.609149], [1.557421, 4.317827, 4.151068], [4.319421, 3.968173, 3.609149], [5.145078, -0.065236, 5.820163], [3.140922, 2.696764, 5.820163], [0.0, 0.0, 0.0], [2.762, 2.762, 0.0], [0.0, 0.0, 3.880108], [2.762, 2.762, 3.880108], [2.784828, -0.115817, 1.940054], [-0.022828, 2.646183, 1.940054], [2.739172, 0.115817, 5.820163], [0.022828, 2.877817, 5.820163]]}}], "superlattice": {"thicknesses_A": {"K₀.₅Ag₀.₅SbO₃": 21.8, "NaTaO₃": 25.2}, "atoms_held": [1, 3, 6, 8, 11, 14, 17, 20, 23, 26, 29, 31, 34, 36, 39, 42, 45, 48, 51, 53, 56, 59, 63, 66, 70, 73, 76, 79, 82, 85, 89, 92, 95, 98, 102, 105, 108, 111, 115, 118], "structure_before_relaxing_A": {"symbols": ["O", "O", "O", "O", "O", "O", "O", "O", "O", "O", "O", "O", "O", "O", "O", "O", "O", "O", "O", "O", "O", "O", "O", "O", "O", "O", "O", "O", "O", "O", "O", "O", "O", "Sb", "Sb", "Sb", "Sb", "Sb", "Sb", "Sb", "Sb", "Sb", "Sb", "Sb", "K", "K", "K", "Ag", "Ag", "Ag", "K", "K", "Ag", "Ag", "Ag", "O", "O", "O", "O", "O", "O", "O", "O", "O", "O", "O", "O", "O", "O", "O", "O", "O", "O", "O", "O", "O", "O", "O", "O", "O", "O", "O", "O", "O", "O", "O", "O", "O", "O", "O", "O", "O", "O", "O", "Ta", "Ta", "Ta", "Ta", "Ta", "Ta", "Ta", "Ta", "Ta", "Ta", "Ta", "Ta", "Ta", "Na", "Na", "Na", "Na", "Na", "Na", "Na", "Na", "Na", "Na", "Na", "Na", "Na"], "cell": [[5.524, 0.0, 0.0], [0.0, 5.524, 0.0], [0.0, 0.0, 47.00549]], "positions": [[1.207952, 1.553933, 46.681389], [1.207952, 1.553933, 7.597639], [1.207952, 1.553933, 15.519379], [3.967414, 1.205408, 7.921845], [3.967414, 1.205408, 15.843585], [1.556586, 4.318592, 47.005385], [1.556586, 4.318592, 7.921635], [1.556586, 4.318592, 15.843375], [4.316048, 3.970067, 8.245841], [4.316048, 3.970067, 16.167581], [0.155321, 0.288521, 1.980435], [0.155321, 0.288521, 9.902175], [0.155321, 0.288521, 17.823915], [2.473607, 2.607312, 1.980435], [2.473607, 2.607312, 9.902175], [2.473607, 2.607312, 17.823915], [1.207952, 1.553933, 4.284971], [1.207952, 1.553933, 12.206711], [1.207952, 1.553933, 20.128451], [3.967414, 1.205408, 3.960765], [3.967414, 1.205408, 11.882505], [3.967414, 1.205408, 19.804245], [1.556586, 4.318592, 3.960975], [1.556586, 4.318592, 11.882715], [1.556586, 4.318592, 19.804455], [4.316048, 3.970067, 3.636769], [4.316048, 3.970067, 11.558509], [4.316048, 3.970067, 19.480249], [5.368679, 5.235479, 5.941305], [5.368679, 5.235479, 13.863045], [3.050393, 2.916688, 5.941305], [3.050393, 2.916688, 13.863045], [3.050393, 2.916688, 21.784785], [0.0, 0.0, -0.0], [0.0, 0.0, 7.92174], [0.0, 0.0, 15.84348], [2.762, 2.762, 7.92174], [2.762, 2.762, 15.84348], [0.0, 0.0, 3.96087], [0.0, 0.0, 11.88261], [0.0, 0.0, 19.80435], [2.762, 2.762, 3.96087], [2.762, 2.762, 11.88261], [2.762, 2.762, 19.80435], [2.800369, 5.485674, 1.980435], [2.800369, 5.485674, 9.902175], [2.800369, 5.485674, 17.823915], [0.030303, 2.732114, 1.980435], [0.030303, 2.732114, 9.902175], [0.030303, 2.732114, 17.823915], [2.723631, 0.038326, 5.941305], [2.723631, 0.038326, 13.863045], [5.493697, 2.791886, 5.941305], [5.493697, 2.791886, 13.863045], [5.493697, 2.791886, 21.784785], [1.204579, 1.555827, 23.45388], [1.204579, 1.555827, 31.214097], [1.204579, 1.555827, 38.974314], [3.966579, 1.206173, 23.995798], [3.966579, 1.206173, 31.756015], [3.966579, 1.206173, 39.516232], [3.966579, 1.206173, 0.270959], [1.557421, 4.317827, 23.45388], [1.557421, 4.317827, 31.214097], [1.557421, 4.317827, 38.974314], [4.319421, 3.968173, 23.995798], [4.319421, 3.968173, 31.756015], [4.319421, 3.968173, 39.516232], [4.319421, 3.968173, 0.270959], [0.378922, 0.065236, 25.664893], [0.378922, 0.065236, 33.42511], [0.378922, 0.065236, 41.185327], [2.383078, 2.827236, 25.664893], [2.383078, 2.827236, 33.42511], [2.383078, 2.827236, 41.185327], [1.204579, 1.555827, 27.875907], [1.204579, 1.555827, 35.636124], [1.204579, 1.555827, 43.396341], [3.966579, 1.206173, 27.333988], [3.966579, 1.206173, 35.094205], [3.966579, 1.206173, 42.854422], [1.557421, 4.317827, 27.875907], [1.557421, 4.317827, 35.636124], [1.557421, 4.317827, 43.396341], [4.319421, 3.968173, 27.333988], [4.319421, 3.968173, 35.094205], [4.319421, 3.968173, 42.854422], [5.145078, 5.458764, 21.784785], [5.145078, 5.458764, 29.545002], [5.145078, 5.458764, 37.305219], [5.145078, 5.458764, 45.065436], [3.140922, 2.696764, 29.545002], [3.140922, 2.696764, 37.305219], [3.140922, 2.696764, 45.065436], [0.0, 0.0, 23.724839], [0.0, 0.0, 31.485056], [0.0, 0.0, 39.245273], [2.762, 2.762, 23.724839], [2.762, 2.762, 31.485056], [2.762, 2.762, 39.245273], [2.762, 2.762, 0.0], [0.0, 0.0, 27.604947], [0.0, 0.0, 35.365164], [0.0, 0.0, 43.125381], [2.762, 2.762, 27.604947], [2.762, 2.762, 35.365164], [2.762, 2.762, 43.125381], [2.784828, 5.408183, 25.664893], [2.784828, 5.408183, 33.42511], [2.784828, 5.408183, 41.185327], [5.501172, 2.646183, 25.664893], [5.501172, 2.646183, 33.42511], [5.501172, 2.646183, 41.185327], [2.739172, 0.115817, 21.784785], [2.739172, 0.115817, 29.545002], [2.739172, 0.115817, 37.305219], [2.739172, 0.115817, 45.065436], [0.022828, 2.877817, 29.545002], [0.022828, 2.877817, 37.305219], [0.022828, 2.877817, 45.065436]]}, "structure_after_relaxing_A": {"symbols": ["O", "O", "O", "O", "O", "O", "O", "O", "O", "O", "O", "O", "O", "O", "O", "O", "O", "O", "O", "O", "O", "O", "O", "O", "O", "O", "O", "O", "O", "O", "O", "O", "O", "Sb", "Sb", "Sb", "Sb", "Sb", "Sb", "Sb", "Sb", "Sb", "Sb", "Sb", "K", "K", "K", "Ag", "Ag", "Ag", "K", "K", "Ag", "Ag", "Ag", "O", "O", "O", "O", "O", "O", "O", "O", "O", "O", "O", "O", "O", "O", "O", "O", "O", "O", "O", "O", "O", "O", "O", "O", "O", "O", "O", "O", "O", "O", "O", "O", "O", "O", "O", "O", "O", "O", "O", "Ta", "Ta", "Ta", "Ta", "Ta", "Ta", "Ta", "Ta", "Ta", "Ta", "Ta", "Ta", "Ta", "Na", "Na", "Na", "Na", "Na", "Na", "Na", "Na", "Na", "Na", "Na", "Na", "Na"], "cell": [[5.524, 0.0, 0.0], [0.0, 5.524, 0.0], [0.0, 0.0, 47.00549]], "positions": [[1.265952, 1.488117, 46.715474], [1.207952, 1.553933, 7.597639], [1.204305, 1.553202, 15.520367], [3.967414, 1.205408, 7.921845], [3.963238, 1.2019, 15.862382], [1.541191, 4.281553, 46.865302], [1.556586, 4.318592, 7.921635], [1.55657, 4.318015, 15.837886], [4.316048, 3.970067, 8.245841], [4.313229, 3.967655, 16.164642], [0.175548, 0.251882, 1.983075], [0.155321, 0.288521, 9.902175], [0.171823, 0.2733, 17.829574], [2.527023, 2.648096, 1.995282], [2.473607, 2.607312, 9.902175], [2.451056, 2.622391, 17.830821], [1.197545, 1.55759, 4.277623], [1.207952, 1.553933, 12.206711], [1.212536, 1.548773, 20.161722], [3.961306, 1.194904, 3.941984], [3.967414, 1.205408, 11.882505], [3.91608, 1.140518, 19.831684], [1.56222, 4.323165, 3.96559], [1.556586, 4.318592, 11.882715], [1.620706, 4.36566, 19.947794], [4.324417, 3.962147, 3.645327], [4.316048, 3.970067, 11.558509], [4.369768, 3.917448, 19.445568], [5.36653, 5.239372, 5.943756], [5.368679, 5.235479, 13.863045], [3.051258, 2.911231, 5.941642], [3.050393, 2.916688, 13.863045], [3.075828, 2.891261, 21.751733], [0.009167, -0.011374, 0.003592], [0.0, 0.0, 7.92174], [-0.001327, -0.004324, 15.845236], [2.762, 2.762, 7.92174], [2.759485, 2.760667, 15.844234], [0.000631, -0.00368, 3.964019], [0.0, 0.0, 11.88261], [0.00035, -0.010568, 19.80975], [2.759257, 2.759395, 3.965775], [2.762, 2.762, 11.88261], [2.77847, 2.754638, 19.806805], [2.801215, 5.473406, 1.953967], [2.800369, 5.485674, 9.902175], [2.797416, 5.468416, 17.839564], [0.036602, 2.725599, 1.986098], [0.030303, 2.732114, 9.902175], [0.034991, 2.710388, 17.812421], [2.723561, 0.039916, 5.939903], [2.723631, 0.038326, 13.863045], [5.494292, 2.792642, 5.945219], [5.493697, 2.791886, 13.863045], [5.507176, 2.798865, 21.778751], [1.2187, 1.577629, 23.453296], [1.204579, 1.555827, 31.214097], [1.19612, 1.560302, 38.964966], [3.979373, 1.220465, 23.8796], [3.966579, 1.206173, 31.756015], [3.951302, 1.192075, 39.50051], [4.004076, 1.218393, 0.009113], [1.628285, 4.391905, 23.595749], [1.557421, 4.317827, 31.214097], [1.558445, 4.320526, 38.996901], [4.332738, 3.988988, 24.045812], [4.319421, 3.968173, 31.756015], [4.325085, 3.959709, 39.518109], [4.324715, 3.96714, 0.270697], [0.334492, 0.135533, 25.656307], [0.378922, 0.065236, 33.42511], [0.349657, 0.116733, 41.188138], [2.418594, 2.759546, 25.652401], [2.383078, 2.827236, 33.42511], [2.400511, 2.789441, 41.18359], [1.192977, 1.562775, 27.88229], [1.204579, 1.555827, 35.636124], [1.189047, 1.592401, 43.407814], [3.943651, 1.182767, 27.364968], [3.966579, 1.206173, 35.094205], [3.962519, 1.207188, 42.949122], [1.561287, 4.320855, 27.82687], [1.557421, 4.317827, 35.636124], [1.612518, 4.374416, 43.295989], [4.330085, 3.953381, 27.325965], [4.319421, 3.968173, 35.094205], [4.346323, 3.962189, 42.837069], [5.251687, 5.321864, 21.755001], [5.154889, 5.445448, 29.542986], [5.145078, 5.458764, 37.305219], [5.233622, 5.348095, 45.070173], [3.13343, 2.709848, 29.542314], [3.140922, 2.696764, 37.305219], [3.061245, 2.849412, 45.072006], [0.008147, -0.044514, 23.71765], [0.0, 0.0, 31.485056], [0.000334, 0.002417, 39.24331], [2.753964, 2.751124, 23.710473], [2.762, 2.762, 31.485056], [2.767129, 2.756954, 39.243477], [2.778346, 2.740454, 0.002384], [0.001731, 0.014462, 27.601901], [0.0, 0.0, 35.365164], [0.009043, -0.045228, 43.125128], [2.774384, 2.766833, 27.598475], [2.762, 2.762, 35.365164], [2.740681, 2.73474, 43.12453], [2.778828, 5.430265, 25.632264], [2.784828, 5.408183, 33.42511], [2.783661, 5.401273, 41.203994], [5.51742, 2.63136, 25.65885], [5.501172, 2.646183, 33.42511], [5.503606, 2.624037, 41.185883], [2.751661, 0.051659, 21.762116], [2.739345, 0.114471, 29.530281], [2.739172, 0.115817, 37.305219], [2.768842, 0.033325, 45.066387], [0.024582, 2.885827, 29.543448], [0.022828, 2.877817, 37.305219], [-0.021527, 2.820674, 45.097723]]}}, "run_times": ["r²SCAN relaxation of a strained layer in the DFT code, 4 runs (20 atoms): 19 to 55 s each on 16 vCPUs (AMD EPYC, Intel Xeon).", "r²SCAN bands and permittivity of a strained layer in the DFT code, 2 runs (20 atoms): 45 to 135 s each on 16 vCPUs (AMD EPYC, Intel Xeon).", "r²SCAN, HSE06, dielectric-dependent hybrid and spin–orbit levels of a strained layer in the DFT code, 2 runs (20 atoms): 133 to 182 s each on 16 vCPUs (AMD EPYC, Intel Xeon).", "r²SCAN relaxation of the superlattice (120 atoms): 505 s on 16 vCPUs (Intel Xeon)."]}